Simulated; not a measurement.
{"formula": "OsB2", "space_group": "Pmmn", "property": "the elastic constants, and the bulk, shear and Young's moduli", "method": {"name": "small strains, starting from the crystal as relaxed in r²SCAN+D4", "program": "our DFT code", "run_in": "r²SCAN+D4", "as_run": ["Our DFT code strained the relaxed crystal, in r²SCAN+D4."], "in_general": "The cell is strained slightly along each independent direction, its atoms are relaxed, and the elastic constants are read from the stresses, in the ground state's own method and magnetic order. The moduli are Hill's means for a dense polycrystal at 0 K. They say how a perfect crystal gives at first, and nothing of when it yields or breaks. Our DFT code, VASP or ABINIT gives the forces and stresses, and our own scripts fit the constants to them. Outside our DFT code they also relax the atoms, and they correct VASP's stress for its cutoff."}, "notes": ["Our DFT code strained the relaxed crystal, in r²SCAN+D4."], "structure": {"origin_choice": 2, "cell": {"a": 2.869, "b": 4.672, "c": 4.067}, "sites": [["Os", "2a", 0.25, 0.25, 0.1556], ["B", "4e", 0.25, 0.0558, 0.6386]], "relaxed_in": "r²SCAN+D4", "starting_structure": "a measured one from the Crystallography Open Database"}, "values": {"bulk_modulus_in_GPa": 330, "shear_modulus_in_GPa": 184, "Young's_modulus_in_GPa": 466}, "notes_on_the_results": {"notes": ["Elastic constants in GPa (atoms relaxed under strains of about 2%, x along a and y in the plane of a and b): C₁₁ = 579, C₁₂ = 183, C₁₃ = 130, C₂₂ = 605, C₂₃ = 189, C₃₃ = 806, C₄₄ = 198, C₅₅ = 88.9, C₆₆ = 210.", "A polycrystal, by Hill's mean: bulk modulus 330 GPa, shear modulus 184 GPa, Young's modulus 466 GPa, Poisson's ratio 0.26.", "A scan of these strained cells with the program dftd4 found no sharp step in D4."]}, "run_times": {"this_calculation": ["Our DFT code, r²SCAN+D4 relaxation in a fixed cell for the elastic constants, 7 runs (6 atoms, 6,120 k-points): from 16 s (3 steps) to 2.0 min (5 steps) on 16 vCPUs, summing to 6.8 min.", "dftd4, D4 dispersion coefficients under strain (6 atoms): 1 s on 4 vCPUs (AMD EPYC).", "Together these used 1.8 vCPU-hours."]}}